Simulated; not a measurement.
{"formula": "NaSr2InCl8", "space_group": "P2/m", "property": "relaxed structure and formation energy", "method": {"name": "r²SCAN+rVV10", "program": "dft"}, "notes": ["The hull is built from a list of measured and predicted phases of these elements, in the same method. Most of those were relaxed by a learned potential and then loosely by DFT, which in a few left the potential's cell as it was.", "A label such as Cl1 counts that element's sites, in the structure's order.", "The formation energy is relative to bcc Na, fcc Sr (ferromagnetic in r²SCAN+rVV10, unlike the real metal; the moments lower that metal by about 8 meV per Sr atom), fcc In and Cl₂ molecules.", "Our list of phases has no other structure of this formula, so none was compared.", "The gap of a halide in r²SCAN+rVV10 is typically 25 to 35% too narrow, by our tests."], "structure": {"cell": {"a": 6.228, "b": 8.532, "c": 6.444, "beta": 90.97}, "sites": [["Na", "1a", 0, 0, 0], ["Sr", "2l", 0.5, 0.2485, 0.5], ["In", "1b", 0, 0.5, 0], ["Cl", "2m", 0.2533, 0, 0.3365], ["Cl", "2n", 0.2318, 0.5, 0.3339], ["Cl", "4o", 0.2285, 0.2821, 0.86]], "relaxed_in": "r²SCAN+rVV10", "before_relaxation": {"source": "a calculated one from the Alexandria database", "space_group": "P2/m", "cell": {"a": 6.434, "b": 8.703, "c": 6.558, "beta": 90.71}, "sites": [["Na", "1a", 0, 0, 0], ["Sr", "2l", 0.5, 0.2488, 0.5], ["In", "1b", 0, 0.5, 0], ["Cl", "2m", 0.2787, 0, 0.3188], ["Cl", "2n", 0.2551, 0.5, 0.3139], ["Cl", "4o", 0.2087, 0.2837, 0.8405]]}}, "values": {"formation_energy_eV_per_atom": -2.247, "energy_above_hull_meV_per_atom": 65, "cohesive_energy_eV_per_atom": 3.76, "band_gap_eV": 4.01, "gap_is_direct": false, "least_direct_gap_eV": 4.1, "density_g_per_cm3": 2.89, "volume_Å3_per_atom": 28.53, "magnetic_order": "none", "dimensions_of_bonding": 3, "is_polar": false, "nearest_neighbours_Å": {"In–Cl": 2.52, "Na–Cl": 2.66, "Sr–Cl": 2.81}, "neighbours": {"Na": "6 Cl (2 at 2.66 and 4 at 2.95 Å) [NaCl₆ octahedron, uneven bonds, angles 70 to 110°]", "Sr": "6 Cl (2 at 2.81 and 4 at 2.91 Å) [SrCl₆ octahedron, angles 82 to 96°]", "In": "6 Cl (4 at 2.52 and 2 at 2.57 Å) [InCl₆ octahedron, angles 85 to 95°]", "Cl1": "1 Na at 2.66 Å and 2 Sr at 2.81 Å", "Cl2": "1 In at 2.57 Å and 2 Sr at 2.91 Å", "Cl3": "1 In at 2.52 Å, 1 Sr at 2.91 Å and 1 Na at 2.95 Å"}, "lowest_mixture_of_other_formulas": [{"formula": "SrCl2", "space_group": "Pnma", "share_of_atoms": 0.5, "formation_energy_eV_per_atom": -2.932, "structure_is_by_analogy": true}, {"formula": "Na3InCl6", "space_group": "P-31c", "share_of_atoms": 0.278, "formation_energy_eV_per_atom": -1.877, "structure_is_from": "the Materials Project"}, {"formula": "InCl3", "space_group": "C2/m", "share_of_atoms": 0.222, "formation_energy_eV_per_atom": -1.461, "structure_is_by_analogy": true}], "energy_above_that_mixture_meV_per_atom": 65}, "notes_on_the_results": {"notes": ["DFT reaches this structure both by itself and after a learned potential has taken the relaxation's first steps. No distortion of lower symmetry was looked for, except any that an order of spins or orbitals brings, so the crystal may be unstable against one.", "Through its 6 Cl, Na shares edges with 2 In, and corners with 8 Sr. Through its 6 Cl, Sr shares edges with 2 Sr, and corners with 4 Na and 4 In. Through its 6 Cl, In shares edges with 2 Na, and corners with 8 Sr.", "The SrCl₂ in the mixture lies 9 meV per atom below a measured form, which is in space group Fm-3m (COD 1541509).", "No moments survive from a start with parallel spins.", "The band gap is indirect, from the zone-boundary point k = (0.5, 0.5, 0) to Γ. The least direct gap lies at Γ. Here k is in the reciprocal axes of the conventional cell."], "on_the_method": {"known_error": "On compounds with a large volume per atom in our tests, it missed measured formation enthalpies by 0.06 eV per atom and volumes by 1.7% on average. Its competing phases and elements may have used any of our builds. Put on one zero, their energies agreed within 0.13 meV per atom in nine of ten, but about one magnetic run in fifty ended in another state."}}, "run_times": {"relaxation_and_ground_state": ["The learned potential PET-MAD, first guess at the structure, which DFT may not use (12 atoms): 11 s on 4 vCPUs (AMD EPYC).", "r²SCAN+rVV10 single point, 2 runs (12 atoms, 36 k-points, spin-polarised): 29 to 31 s each on 4 vCPUs (Intel Xeon).", "r²SCAN+rVV10 single point (12 atoms, 108 k-points): 7 s on 16 vCPUs (Intel Xeon).", "r²SCAN+rVV10 relaxation, 2 runs (12 atoms, 5 steps): 9 s (3×3×3 k-mesh) and 12 s (36 k-points) on 16 vCPUs (Intel Xeon).", "r²SCAN+rVV10 single point with band energies (12 atoms, 36 k-points, bands at 88 k-points): 11 s on 16 vCPUs (Intel Xeon).", "r²SCAN+rVV10 single point with band energies (12 atoms, 36 k-points, bands at 20 k-points): 26 s on 4 vCPUs (Intel Xeon).", "Together these used 17 vCPU-minutes."]}}